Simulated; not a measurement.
{"formula": "BaCdSb2", "space_group": "I4/mmm", "property": "surface energy and work function", "of": {"face": "(1 0 1)", "terminations": ["Sb, with Sb at 0.78 Å and Cd at 1.12 Å beneath it as cut", "Sb, with Cd at 0.34 Å beneath it as cut"]}, "method": {"name": "r²SCAN+rVV10 on a slab", "program": "dft", "known_error": "In our r²SCAN tests, work functions were 0.2 eV too low on average and up to 0.7 (37 faces of 16 crystals), and five elements' mean surface energies within 21% of measurement; compounds' are untested."}, "notes": ["The surface stress is rough: in our test on one face of a metal, it went from 0.8 to 1.9 N/m with the mesh and the thickness.", "The cut breaks 10.6 Ba–Sb (3.57 Å), 3.5 Cd–Cd (3.22 Å), 3.5 Cd–Sb (2.93 Å) and 3.5 Sb–Sb (3.22 Å) bonds per nm², for the two new faces together.", "The slab's two sides differ, so its energy and stress are their means, and any pair of numbers is in the order of the terminations.", "The slab is bare and stoichiometric. A learned potential (PET-OMat) chose its cut and starting positions, from which r²SCAN+rVV10 relaxed it, with its middle held. A reconstruction may have been missed, and no other thickness was tried.", "The values leave out spin–orbit coupling.", "The remaining notes are on the crystal's structure and ground state.", "A real form can lie above another if it is made at high pressure or temperature. DFT can also misrank two forms, as r²SCAN puts rutile above anatase, and hcp Co above bcc."], "caution": "Some of these results are doubtful; see the notes after them.", "structure": {"cell": {"a": 4.553, "c": 24.508}, "sites": [["Ba", "4e", 0, 0, 0.1122], ["Cd", "4d", 0, 0.5, 0.25], ["Sb", "4c", 0, 0.5, 0], ["Sb", "4e", 0, 0, 0.3251]], "relaxed_in": "r²SCAN+rVV10", "starting_structure": "a calculated one from the Materials Project", "slab": {"atoms": 24, "thickness_A": 13.4, "surface_cell": {"a": 4.55, "b": 12.67, "gamma": 100.4}}}, "values": {"mean_surface_energy_J_per_m2": 0.66, "work_function_eV": [4.39, 3.36], "mean_tensile_surface_stress_averaged_over_directions_N_per_m": 0.2, "outer_atoms_move_out_from_slab_middle_A": [{"Sb": -0.18}, {"Sb": 0.2}]}, "ground_state": {"method": "r²SCAN+rVV10", "program": "dft", "energy_above_hull_meV_per_atom": 16, "magnetic_order": "none"}, "notes_on_the_results": {"notes": ["Relaxed in a learned potential, the crystal itself gains a little by distorting, which may have lowered this surface energy by up to 0.03 J/m².", "Another cut of this face gives 0.67 J/m².", "The remaining notes are on the crystal's structure and ground state.", "The crystal lies 16 meV per atom above another structure of this formula, one from our own calculations in space group Imm2."]}, "run_times": {"this_property": ["The learned potential PET-OMat, first guess at the structure, which DFT may not use (8 atoms): 7 s on 4 vCPUs (AMD EPYC).", "The learned potential PET-OMat, screening and relaxations of candidate slabs, 3 runs (at most 112 atoms): from 28 s (1 face) to 2.8 min (13 faces) on 16 vCPUs, summing to 4.1 min.", "r²SCAN+rVV10 relaxation in a fixed cell, 5 runs (cell with vacuum): from 44 s (16 atoms, 36 k-points, 5 steps) to 4.7 min (64 atoms, 16 k-points, 7 steps) on 16 vCPUs (AMD EPYC), summing to 12 min.", "r²SCAN+rVV10 single point, 10 runs: from 25 s (8 atoms, 960 k-points) to 2.8 min (64 atoms, 24 k-points, cell with vacuum) on 16 vCPUs (AMD EPYC), summing to 11 min.", "Together these used 7.0 vCPU-hours.", "These runs were for 5 cuts of its faces together."]}}